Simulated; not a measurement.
{"formula": "C8H2CdCl2O4", "space_group": "P2_1/c", "property": "Bader charges", "method": {"name": "r²SCAN+rVV10, with Bader's analysis of the density", "program": "our DFT code", "known_error": "In our tests on over 100 crystals, our DFT code's and VASP's mean charges of an element differed by 0.01 e in the median, and by about 0.3 e at most, in perchlorates, where our DFT code's match a calculation with all the electrons."}, "notes": ["Sites are numbered by element in the order of the structure's list, and are given only where an element's atoms differ by 0.05 e or more.", "A Bader charge is not an oxidation state: in a salt it's usually smaller, and in an alloy it also counts how the atoms share the space.", "Our own script averages the atoms' charges, and gives any maximum of the density on a bond between two like atoms of a non-metal or metalloid to those atoms.", "The remaining notes are on the crystal's structure and ground state.", "The gap in r²SCAN+rVV10 is typically 20 to 30% too narrow, by our tests."], "values": {"mean_charges_e": {"Cd": 1.43, "H": 0.13, "C": 0.46, "O": -1.24, "Cl": -0.19}, "charges_of_unlike_sites_e": {"C1": 1.7, "C2": 1.7, "C3": -0.01, "C4": 0.0, "C5": 0.03, "C6": 0.03, "C7": 0.1, "C8": 0.1}, "mean_basin_volumes_Å3": {"Cd": 14.6, "H": 5.1, "C": 8.7, "O": 14.2, "Cl": 30.4}}, "structure": {"cell": {"a": 16.416, "b": 6.953, "c": 7.534, "beta": 93.73}, "sites": [["Cd", "4e", 0.0592, 0.1176, 0.2043], ["H", "4e", 0.2204, 0.0383, 0.9387], ["H", "4e", 0.3127, 0.1023, 0.6397], ["C", "4e", 0.1025, 0.6994, 0.391], ["C", "4e", 0.1557, 0.1026, 0.5736], ["C", "4e", 0.185, 0.7441, 0.9697], ["C", "4e", 0.211, 0.5612, 0.0324], ["C", "4e", 0.2405, 0.6036, 0.4804], ["C", "4e", 0.293, 0.5365, 0.0885], ["C", "4e", 0.3214, 0.6301, 0.5395], ["C", "4e", 0.3488, 0.6861, 0.0878], ["O", "4e", 0.0625, 0.698, 0.7771], ["O", "4e", 0.0748, 0.5362, 0.4294], ["O", "4e", 0.0828, 0.1123, 0.5055], ["O", "4e", 0.1823, 0.2246, 0.6866], ["Cl", "4e", 0.3861, 0.0641, 0.0514], ["Cl", "4e", 0.449, 0.6454, 0.1564]], "relaxed_in": "r²SCAN+rVV10", "starting_structure": "a measured one from the Crystallography Open Database"}, "ground_state": {"method": "r²SCAN+rVV10", "program": "our DFT code", "energy_above_hull_meV_per_atom": 270, "magnetic_order": "none"}, "notes_on_the_results": {"notes": ["The remaining notes are on the crystal's structure and ground state.", "Its volume ends 7% smaller than in the measured structure from which it began. The calculation leaves out thermal and zero-point expansion."]}, "run_times": {"this_property": ["Our DFT code, r²SCAN+rVV10 single point with Bader charges (68 atoms, 50 k-points): 51 s on 16 vCPUs (AMD EPYC)."]}}